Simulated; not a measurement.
{"formula": "NaYI4", "space_group": "P2/m", "property": "Bader charges", "method": {"name": "r²SCAN+rVV10, with Bader's analysis of the density", "program": "our DFT code", "known_error": "In our tests on over 100 crystals, our DFT code's and VASP's mean charges of an element differed by 0.01 e in the median, and by about 0.3 e at most, in perchlorates, where our DFT code's match a calculation with all the electrons."}, "notes": ["A Bader charge is not an oxidation state: in a salt it's usually smaller, and in an alloy it also counts how the atoms share the space.", "Our own script averages the atoms' charges, and gives any maximum of the density on a bond between two like atoms of a non-metal or metalloid to those atoms.", "The values leave out spin–orbit coupling.", "The remaining notes are on the crystal's structure and ground state.", "The gap of a halide in r²SCAN+rVV10 is typically 25 to 35% too narrow, by our tests.", "With spin–orbit coupling a gap in r²SCAN+rVV10 is usually too narrow, so it needn't be nearer the real one than the gap without."], "caution": "The crystal's structure or ground state is in some doubt; see the notes after the results.", "structure": {"cell": {"a": 6.921, "b": 4.395, "c": 7.709, "beta": 90.09}, "sites": [["Na", "1a", 0, 0, 0], ["Y", "1f", 0, 0.5, 0.5], ["I", "2m", 0.2556, 0, 0.6567], ["I", "2n", 0.2515, 0.5, 0.1848]], "relaxed_in": "r²SCAN+rVV10", "starting_structure": "a calculated one from the Alexandria database"}, "values": {"mean_charges_e": {"Na": 0.86, "Y": 1.98, "I": -0.71}, "mean_basin_volumes_Å3": {"Na": 9.8, "Y": 16.0, "I": 51.7}}, "ground_state": {"method": "r²SCAN+rVV10", "program": "our DFT code", "energy_above_hull_meV_per_atom": 15, "magnetic_order": "none"}, "notes_on_the_results": {"notes": ["The remaining notes are on the crystal's structure and ground state.", "Learned potentials relaxed some other structures of this formula and put them higher, and DFT didn't calculate them, so one may still be lower."]}, "run_times": {"this_property": ["Our DFT code, r²SCAN+rVV10 single point with Bader charges (6 atoms, 168 k-points): 31 s on 4 vCPUs (Intel Xeon)."]}}